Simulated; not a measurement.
{"formula": "KNa2MnCl6", "space_group": "P1", "property": "refractive index and optical absorption", "method": {"name": "r²SCAN+U+rVV10 by independent particles, moved to HSE06's gap, without excitons, local fields, phonons or spin–orbit coupling", "program": "dft", "known_error": "We have no test on magnets, and in our tests on 54 other crystals with direct gaps over 1.2 eV, it missed the refractive index measured below the gap by 3% on average."}, "notes": ["The onsets share the error of HSE06's gap. In our tests on 44 magnetic insulators of 3d metals, HSE06 missed the measured gap, mostly an edge of absorption, by 0.7 eV on average, and was usually too wide.", "Coordinates of k are in the reciprocal axes of the conventional cell.", "The remaining notes are on the crystal's structure and ground state.", "In our tests on five chlorides and bromides, the gap in r²SCAN with a U was up to 1.5 eV too narrow.", "r²SCAN+U+rVV10 can choose the wrong magnetic order, or give one to a crystal that really has none."], "caution": "Some of these results are doubtful; see the notes after them.", "values": {"refractive_index_at_long_wavelengths": 1.74, "electronic_permittivity": 3.02, "refractive_index_at_589_nm": 1.81, "refractive_index_at_589_nm_by_polarisation": {"at 61° from c": 1.63, "at 39° from a": 1.88, "at 31° from c": 1.91}, "birefringence_at_long_wavelengths": 0.166, "birefringence_at_589_nm": 0.282, "abbe_number": null, "onset_of_direct_absorption_at_1_per_μm_eV": 1.85, "onset_above_band_gap_eV": 0.05, "onset_of_direct_absorption_at_10_per_μm_eV": 3.19, "direct_absorption_at_589_nm_per_μm": 0, "efficiency_of_an_ideal_solar_cell_0.5_μm_thick_by_direct_absorption_percent": 14.6}, "structure": {"cell": {"a": 6.749, "b": 6.801, "c": 7.25, "alpha": 65.34, "beta": 62.36, "gamma": 63.17}, "sites": [["K", "1a", 0, 0, 0], ["Na", "1a", 0.2816, 0.285, 0.1371], ["Na", "1a", 0.8129, 0.8172, 0.5836], ["Mn", "1a", 0.4799, 0.4886, 0.5508], ["Cl", "1a", 0.1113, 0.441, 0.777], ["Cl", "1a", 0.2454, 0.8591, 0.3277], ["Cl", "1a", 0.4347, 0.6662, 0.7871], ["Cl", "1a", 0.5543, 0.2654, 0.3395], ["Cl", "1a", 0.6543, 0.1144, 0.8038], ["Cl", "1a", 0.8351, 0.5678, 0.3342]], "relaxed_in": "r²SCAN+U+rVV10 (U = 1.7 eV on Mn)", "starting_structure": "a calculated one from the Alexandria database"}, "ground_state": {"method": "r²SCAN+U+rVV10", "program": "dft", "energy_above_hull_meV_per_atom": 69, "magnetic_order": "ferromagnetic", "kind_of_order_is_decided_in_this_method": false}, "notes_on_the_results": {"notes": ["Every transition is moved up by 1.10 eV, which makes the least direct gap 1.83 eV, as in HSE06. The band gap in HSE06 is 1.80 eV, and without phonons nothing is absorbed between the two.", "The transition across r²SCAN+U+rVV10's least direct gap, at a point near k = (0.31, 0.41, −0.25), is forbidden or nearly so: its Kane energy 2|p|²/m is under 0.01 eV. The first transition at that point whose mean Kane energy is 1 eV or more lies 2.86 eV higher.", "The polarisations' onsets lie close together: their spread, from where one reaches 1 per μm to where all do, is 0.07 eV.", "Up to 9 eV, the mean ε₂, smoothed by 0.1 eV, has 5 peaks, of which the lowest in energy and the most prominent are 0.92 at 2.8 eV, 1.1 at 3.3 eV, 3.7 at 4.8 eV and 1.8 at 6.2 eV.", "The mean index rises by 0.1282 from 656 to 486 nm, for an Abbe number of 6.3, which doesn't count, since the crystal absorbs at or near those wavelengths.", "Sunlight (AM1.5G) offers 19.7 mA/cm² above the band gap of 1.80 eV, of which a film 500 nm thick on a mirror, with no reflection at its front, absorbs 10.7. With only the radiative loss of a perfect absorber with that gap, a film's efficiency would be 14.6%. That is as uncertain as the absorption near the edge.", "The shift exceeds the gap that it corrects, so the strength of the absorption near the edge is uncertain. Where that absorption is strong, the index is uncertain too, even at long wavelengths. In a magnet one shift for all transitions is crude, and those within an ion's own shell, which colour many such crystals, are missing.", "The remaining notes are on the crystal's structure and ground state.", "The magnetic order is undecided, since the lowest states are too close to rank with confidence."]}, "run_times": {"this_property": ["HSE06 single point with band energies (10 atoms, 3×3×3 k-mesh, bands at 9 k-points, spin-polarised): 57 s on 16 vCPUs (Intel Xeon).", "r²SCAN+U+rVV10 single point with independent-particle optics (10 atoms, 180 k-points, 90-point k-mesh for the optics, 96 bands, k·p interpolation between the k-points, spin-polarised): 88 s on 16 vCPUs (Intel Xeon).", "r²SCAN+U+rVV10 single point with independent-particle optics (10 atoms, 180 k-points, 1 k-point for the optics, 21 empty bands, spin-polarised): 95 s on 16 vCPUs (Intel Xeon).", "Together these used 64 vCPU-minutes."]}}